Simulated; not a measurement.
{"formula": "NaInS2", "space_group": "R-3m", "property": "electronic permittivity and Born charges", "method": {"name": "HSE06 perturbation theory, with the ions held, on the structure from r²SCAN", "program": "dft", "known_error": "In our tests of HSE06 on 19 crystals without moments, the electronic permittivity was typically 2% from the measured one, and at worst 35% too low."}, "notes": ["The indices and the reflectance, at normal incidence, hold well below the gap and above the vibrations, and the polarisability is by Clausius and Mossotti's relation. A single permittivity is a mean over directions, and the single index and the reflectance follow from the mean electronic permittivity. The principal indices are listed lowest first, and the birefringence is their spread.", "Tensors have x along a and y in the plane of a and b, and a Born tensor is that of the atom at its site's listed position, with a row for each direction of the field.", "The structure's stability wasn't tested in HSE06.", "The remaining notes are on the crystal's structure and ground state.", "The gap in r²SCAN is typically 20 to 30% too narrow, by our tests."], "caution": "Some of these results are doubtful; see the notes after them.", "values": {"electronic_permittivity": 5.26, "refractive_index": 2.29, "principal_refractive_indices": [2.079, 2.393, 2.393], "birefringence": 0.313, "reflectance_below_the_gap": 0.154, "electronic_polarisability_Å3_per_formula_unit": 11.8, "electronic_permittivity_tensor": [[5.73, 0, 0], [0, 5.73, 0], [0, 0, 4.32]], "born_charges_e": [{"site": "Na", "mean": 1.31, "tensor": [[1.11, 0, 0], [0, 1.11, 0], [0, 0, 1.73]]}, {"site": "In", "mean": 3.31, "tensor": [[4.03, 0, 0], [0, 4.03, 0], [0, 0, 1.87]]}, {"site": "S", "mean": -2.31, "tensor": [[-2.57, 0, 0], [0, -2.57, 0], [0, 0, -1.8]]}]}, "structure": {"cell": {"a": 3.822, "c": 19.915}, "sites": [["Na", "3a", 0, 0, 0], ["In", "3b", 0, 0, 0.5], ["S", "6c", 0, 0, 0.24]], "relaxed_in": "r²SCAN", "starting_structure": "a measured one from the Crystallography Open Database"}, "ground_state": {"method": "r²SCAN", "program": "dft", "energy_above_hull_meV_per_atom": 0, "magnetic_order": "none"}, "notes_on_the_results": {"notes": ["Those differ slightly, which adds to the error of any difference between the runs, and can by itself fail a check.", "The field's first k-mesh was too coarse, so HSE06's response is from a finer one.", "The remaining notes are on the crystal's structure and ground state.", "Learned potentials relaxed some other structures of this formula and put them higher, and DFT didn't calculate them, so one may still be lower."]}, "run_times": {"this_property": ["HSE06 single point (4 atoms, 64 k-points): 5 s on 16 vCPUs (AMD EPYC).", "HSE06 DFPT permittivity and Born charges with their ground state (4 atoms, 64 k-points): 1.9 min on 16 vCPUs (AMD EPYC).", "HSE06 DFPT permittivity and Born charges with their ground state (4 atoms, 256 k-points, further k-points of its own for the field's response): 38 s on 16 vCPUs (AMD EPYC).", "Together these used 42 vCPU-minutes."]}}